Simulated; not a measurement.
{"formula": "NiRh5Ir6", "space_group": "Immm", "property": "plasma frequency and Fermi velocity", "method": {"name": "r²SCAN", "program": "The DFT code and BoltzTraP2 26.3.1", "known_error": "In our tests on 28 metals, its plasma frequencies missed the measured ones by 13% in the median and were mostly too high, most of all in the magnets Fe and FeSn, at 1.7 and 2.6 times the measured."}, "notes": ["BoltzTraP2 interpolated the bands from 11197 irreducible k-points. The sums over the Fermi surface are at 300 K, without spin–orbit coupling. The plasma frequency is Drude's, unscreened. All electrons are taken to have one mean free path λ, which isn't calculated. Correlations that make electrons heavier are left out.", "These are the figures of the magnetic order that is given, and can change much with that order.", "The remaining notes are on the crystal's structure and ground state.", "r²SCAN can give a metal moments that are too large, or that the real one lacks, and can choose the wrong order."], "values": {"plasma_frequency_eV": 6.06, "rms_fermi_velocity_1e5_m_per_s": 4.1, "resistivity_times_mean_free_path_1e-16_ohm_m2": 6.21, "lowest_plasma_frequency_eV": 5.84, "highest_plasma_frequency_eV": 6.22, "resistivity_times_mean_free_path_along_best_axis_1e-16_ohm_m2": 5.94, "resistivity_times_mean_free_path_along_worst_axis_1e-16_ohm_m2": 6.62, "spin_polarisation_of_current_percent": -33}, "structure": {"cell": {"a": 3.802, "b": 7.602, "c": 11.414}, "sites": [["Ni", "2a", 0, 0, 0], ["Rh", "2d", 0.5, 0, 0.5], ["Rh", "4i", 0, 0, 0.3323], ["Rh", "4j", 0.5, 0, 0.1666], ["Ir", "4h", 0, 0.2526, 0.5], ["Ir", "8l", 0, 0.2484, 0.1655]], "relaxed_in": "r²SCAN", "starting_structure": "a calculated one from the Alexandria database"}, "ground_state": {"method": "r²SCAN", "program": "dft", "energy_above_hull_meV_per_atom": 36, "magnetic_order": "ferromagnetic"}, "notes_on_the_results": {"notes": ["The plasma frequency is 6.22 eV along b, 6.10 along a and 5.84 along c, with a root mean square of 6.06.", "The resistivity times λ is 5.94 × 10⁻¹⁶ Ω m² along b, 6.10 along a and 6.62 along c, with a harmonic mean of 6.21.", "The mean plasma frequency is 3.50 eV for the majority spin and 4.94 eV for the minority spin, which add in squares. In these sums the two spins have 0.61 and 0.54 states per eV and atom, with root-mean-square velocities of 3.25 and 4.89 × 10⁵ m/s. With one relaxation time, the current's spin polarisation is 33%, in favour of the minority spin."]}, "run_times": {"this_property": ["r²SCAN single point with band energies, 52 runs (12 atoms, 540 k-points, spin-polarised): from 30 s (bands at 379 k-points) to 2.5 min (bands at 386 k-points) on 16 vCPUs, summing to 68 min.", "BoltzTraP2, band interpolation and Boltzmann transport, 4 runs (12 atoms): from 9 s (24 bands, 78 irreducible k-points) to 26 s (25 bands, 1,319 irreducible k-points) on 4 vCPUs (AMD EPYC), summing to 56 s.", "BoltzTraP2, band interpolation and Boltzmann transport, 2 runs (12 atoms): 53 s (25 bands, 3,789 irreducible k-points) and 7.3 min (26 bands, 11,197 irreducible k-points) on 32 vCPUs.", "Together these used 22 vCPU-hours."]}}